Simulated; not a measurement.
{"formula": "Rb8In11", "space_group": "R-3c", "property": "relaxed structure and formation energy", "method": {"name": "r²SCAN", "program": "dft", "known_error": "On alloys and other crystals with few anions or none in our tests, it missed measured formation enthalpies by 0.05 eV per atom and volumes by 1.5% on average. Its competing phases and elements may have used any of our builds. Put on one zero, their energies agreed within 0.13 meV per atom in nine of ten, but about one magnetic run in fifty ended in another state."}, "notes": ["A learned potential took the relaxation's first steps, and DFT finished it. No distortion of lower symmetry was looked for, except any that an order of spins or orbitals brings, so the crystal may be unstable against one.", "The hull is built from a list of measured and predicted phases of these elements, in the same method. Most of those were relaxed by a learned potential and then loosely by DFT, which in a few left the potential's cell as it was.", "The states at the Fermi level are averaged over about 0.1 eV.", "A label such as Rb1 counts that element's sites, in the structure's order.", "The formation energy is relative to bcc Rb and tetragonal In.", "Our list of phases has no other structure of this formula, so none was compared."], "caution": "Some of these results are doubtful; see the notes after them.", "values": {"formation_energy_eV_per_atom": -0.265, "energy_above_hull_meV_per_atom": 0, "cohesive_energy_eV_per_atom": 1.97, "band_gap_eV": 0.0, "states_at_fermi_level_per_eV_per_atom": 0.24, "unenhanced_sommerfeld_coefficient_mJ_per_K2_per_mol_of_atoms": 0.56, "density_g_per_cm3": 3.98, "volume_Å3_per_atom": 42.7, "magnetic_order": "ferromagnetic", "kind_of_order_is_decided_in_this_method": false, "net_moment_μB_per_formula_unit": 0.84, "dimensions_of_bonding": 3, "is_polar": false, "nearest_neighbours_Å": {"In–In": 2.98, "Rb–In": 3.76}, "neighbours": {"Rb1": "9 In (3 at 3.94, 3 at 4.19 and 3 at 4.30 Å) and 6 Rb (3 at 4.54 and 3 at 4.61 Å)", "Rb2": "7 In at 3.76 to 4.21 Å and 5 Rb at 4.17 to 4.61 Å", "In1": "6 In (3 at 3.06 and 3 at 3.28 Å) and 6 Rb (3 at 4.05 and 3 at 4.21 Å) [icosahedron]", "In2": "8 In at 2.98 to 3.61 Å and 4 Rb (2 at 3.76 and 2 at 4.30 Å) [distorted icosahedron]", "In3": "4 In at 2.98 to 3.10 Å and 6 Rb at 3.81 to 4.19 Å"}, "lowest_mixture_of_other_formulas": [{"formula": "Rb2In3", "space_group": "I4/mmm", "share_of_atoms": 0.965, "formation_energy_eV_per_atom": -0.273, "structure_is_from": "the Materials Project"}, {"formula": "Rb", "share_of_atoms": 0.035}], "energy_above_that_mixture_meV_per_atom": -1}, "structure": {"cell": {"a": 10.339, "c": 52.583}, "sites": [["Rb", "12c", 0, 0, 0.0792], ["Rb", "36f", 0.0323, 0.4005, 0.3115], ["In", "12c", 0, 0, 0.2019], ["In", "18e", 0.2017, 0, 0.25], ["In", "36f", 0.0069, 0.2833, 0.7205]], "relaxed_in": "r²SCAN", "before_relaxation": {"source": "a calculated one from the Materials Project", "space_group": "R-3c", "cell": {"a": 10.365, "c": 52.825}, "sites": [["Rb", "12c", 0, 0, 0.0795], ["Rb", "36f", 0.0346, 0.4043, 0.3115], ["In", "12c", 0, 0, 0.2011], ["In", "18e", 0.2062, 0, 0.25], ["In", "36f", 0.0079, 0.2875, 0.7201]]}}, "notes_on_the_results": {"notes": ["The relaxed crystal is itself among the listed phases, one from the Materials Project, and the Materials Project or the COD lists a sample in its space group.", "The magnetic order is undecided, since the lowest states are too close to rank with confidence. DFT often gives a metal weak moments that the real one lacks, so this one's may not be real.", "Its Fermi level lies about 0.5 eV above a gap of about 0.3 eV, with 2 electrons between them for every 38 atoms."]}, "run_times": {"relaxation_and_ground_state": ["The learned potential PET-MAD, first guess at the structure, which DFT may not use (38 atoms): 15 s on 4 vCPUs (AMD EPYC).", "r²SCAN single point, 12 runs: from 14 s to 1.8 min (both of those: 38 atoms, 25 k-points, spin-polarised, light settings) on 16 vCPUs, summing to 9.1 min.", "r²SCAN relaxation, 5 runs (38 atoms): from 23 s (64 k-points, 2 steps) to 2.0 min (32 k-points, spin-polarised, 6 steps) on 16 vCPUs, summing to 4.6 min.", "r²SCAN single point with band energies, 2 runs (38 atoms, 64 k-points, spin-polarised): 1.8 min (bands at 39 k-points) and 1.9 min (bands at 28 k-points) on 16 vCPUs (AMD EPYC).", "Together these used 4.7 vCPU-hours."]}}